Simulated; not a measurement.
{"formula": "La4CSe3", "space_group": "P2/c", "property": "orbital make-up of the electronic states", "method": {"name": "r²SCAN+rVV10, with Löwdin's projections of the states", "program": "our DFT code", "known_error": "In our tests on 61 crystals, our DFT code and VASP agreed within 0.05 eV on a centre and 1 point on a share nine times in ten, but another choice of orbitals often changes a share by 10 to 60% of itself, and typically moves a centre by 0.1 eV, or by 0.3 for an early metal's d and 0.7 for a metal's p."}, "notes": ["Our DFT code projects the states on free atoms' orbitals, made orthogonal by Löwdin's method, and our own script averages over energy, so counts and shares are approximate.", "A shell's centre is the mean energy of the middle 80% of its filled states, over all its element's atoms, and its marks are the means around their 10% and 90% points. Its count includes its share of the bonds, so a formally empty shell has one too.", "Energies are from the Fermi level, and states are counted down to −12 eV, or −17 for La 5d, C 2p and Se 4p. A shell may have gaps between its marks, so its centre is a mean and needn't be a level. Weight in a distant band can pull a mark far out, and the centre too.", "Densities of states are of both spins, and are converged to about 5%, except beside narrow peaks and in dips. Those at the Fermi level are averaged over about 0.1 eV, so beside a steep edge they take in its tail.", "The rest of the states lies in shells that aren't named, such as most elements' outer s, or in no orbital, as between the atoms. Most metals' empty p shells aren't projected on, so their neighbours' counts and shares take in part of that weight.", "The d shell of La is wide enough to take in part of the neighbours' states, so its weight in the filled states and at the Fermi level can be too high.", "The f shell of La is empty in the free atom, so its count is mixed in from other states, and its weight in the filled states and at the Fermi level depends much on the projection.", "These states are calculated without spin–orbit coupling, which would split Se 4p."], "values": {"filled_shells": {"La 5d": {"electrons_per_atom": 2.0, "centre_eV": null, "lower_mark_eV": null, "upper_mark_eV": -0.4}, "La 4f": {"electrons_per_atom": 0.2, "centre_eV": -2.41, "lower_mark_eV": -4.7, "upper_mark_eV": -0.2}, "C 2p": {"electrons_per_atom": 3.2, "centre_eV": -1.63, "lower_mark_eV": -2.0, "upper_mark_eV": -1.3}, "Se 4p": {"electrons_per_atom": 4.5, "centre_eV": -4.08, "lower_mark_eV": -5.0, "upper_mark_eV": -3.3}}, "states_at_the_fermi_level_per_eV_per_atom": 0.41, "mean_states_per_eV_per_atom_in_ranges_from_the_fermi_level": {"−1.5 to 0 eV": 0.28, "−0.3 to 0 eV": 0.37, "0 to 0.3 eV": 0.4, "0 to 1.5 eV": 0.65}, "shares_at_the_fermi_level_percent": {"La 5d": 77, "La 4f": 11, "Se 4p": 5, "C 2p": 3, "the rest": 4}, "states_at_the_fermi_level_per_eV_per_atom_of_its_element": {"La 5d": 0.63, "La 4f": 0.094, "C 2p": 0.096, "Se 4p": 0.057}}, "structure": {"cell": {"a": 7.385, "b": 8.464, "c": 7.196, "beta": 109.37}, "sites": [["La", "4g", 0.2158, 0.108, 0.0025], ["La", "4g", 0.2297, 0.3482, 0.4751], ["C", "2e", 0, 0.1316, 0.25], ["Se", "2e", 0, 0.6232, 0.25], ["Se", "2f", 0.5, 0.377, 0.25], ["Se", "2f", 0.5, 0.8757, 0.25]], "relaxed_in": "r²SCAN+rVV10", "starting_structure": "a calculated one from the Alexandria database"}, "ground_state": {"method": "r²SCAN+rVV10", "program": "our DFT code", "energy_above_hull_meV_per_atom": 5, "magnetic_order": "none"}, "notes_on_the_results": {"notes": ["Part of La 5d lies far down, among the s bands, which pull its lower mark down to −8.9 eV, and can pull its centre too, which comes out at −3.02 eV, so neither is given as a value.", "Within 1.5 eV of the Fermi level the density of states, per eV and atom and averaged over about 0.1 eV, is highest (1.09) at the upper end of that range. Within 1.5 eV of the Fermi level it is lowest (0.020) at −1.10 eV."]}, "run_times": {"this_property": ["Our DFT code, r²SCAN+rVV10 single point with density of states (16 atoms, 150 k-points, 800-point k-mesh for the density of states): 1.9 min on 16 vCPUs (AMD EPYC)."]}}